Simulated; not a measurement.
{"formula": "YIn2CrS6", "space_group": "R3", "property": "refractive index and optical absorption", "method": {"name": "r²SCAN by independent particles, moved to HSE06's gap, without excitons, local fields, phonons or spin–orbit coupling", "program": "dft", "known_error": "We have no test on magnets, and in our tests on 54 other crystals with direct gaps over 1.2 eV, it missed the refractive index measured below the gap by 3% on average."}, "notes": ["In a magnet one shift for all transitions is crude, and those within an ion's own shell, which colour many such crystals, are missing.", "Spin–orbit coupling, which is left out, may change the gap and this spectrum.", "HSE06 can open a false gap in a magnetic chalcogenide, pnictide or intermetallic compound of V, Cr, Fe, Co or Ni that is really a metal, or make a real gap far too wide: in one of our tests three times the measured one.", "The onsets share the error of HSE06's gap. In our tests on 44 magnetic insulators of 3d metals, HSE06 missed the measured gap, mostly an edge of absorption, by 0.7 eV on average, and was usually too wide.", "The remaining notes are on the crystal's structure and ground state.", "r²SCAN can choose the wrong magnetic order, or give one to a crystal that really has none."], "caution": "Some of these results are doubtful; see the notes after them.", "values": {"refractive_index_at_long_wavelengths": 2.71, "electronic_permittivity": 7.37, "refractive_index_at_589_nm": 3.01, "refractive_index_at_589_nm_by_polarisation": {"across c": 3.0, "along c": 3.02}, "birefringence_at_long_wavelengths": 0.01, "birefringence_at_589_nm": 0.018, "abbe_number": null, "onset_of_direct_absorption_at_1_per_μm_eV": 2.67, "onset_above_band_gap_eV": 0.04, "onset_of_direct_absorption_at_10_per_μm_eV": 2.77, "direct_absorption_at_589_nm_per_μm": 0, "efficiency_of_an_ideal_solar_cell_0.5_μm_thick_by_direct_absorption_percent": 9.4}, "structure": {"cell": {"a": 6.528, "c": 17.646}, "sites": [["Y", "3a", 0, 0, 0], ["In", "3a", 0, 0, 0.2007], ["In", "3a", 0, 0, 0.7114], ["Cr", "3a", 0, 0, 0.508], ["S", "9b", 0.0275, 0.6938, 0.1016], ["S", "9b", 0.0488, 0.3772, 0.261]], "relaxed_in": "r²SCAN", "starting_structure": "a calculated one from the Alexandria database"}, "ground_state": {"method": "r²SCAN", "program": "dft", "energy_above_hull_meV_per_atom": 64, "magnetic_order": "antiferromagnetic"}, "notes_on_the_results": {"notes": ["Every transition is moved up by 0.64 eV, which makes the least direct gap 2.64 eV, as in HSE06. That is also its band gap, to within 0.02 eV.", "The transition across r²SCAN's least direct gap is weak: its Kane energy 2|p|²/m is 0.03 eV, as a mean over polarisations (0.04 across c and 0.01 along c). The first transition at that point whose mean Kane energy is 1 eV or more lies 1.77 eV higher.", "The polarisations' onsets lie close together: their spread, from where one reaches 1 per μm to where all do, is 0.03 eV.", "Up to 10 eV, the mean ε₂, smoothed by 0.1 eV, has peaks of 9.3 at 4.6 eV and 7.8 at 7.2 eV.", "The mean index rises by 0.3769 from 656 to 486 nm, for an Abbe number of 5.3, which doesn't count, since the crystal absorbs at or near those wavelengths.", "Sunlight (AM1.5G) offers 4.8 mA/cm² above the band gap of 2.62 eV, of which a film 500 nm thick on a mirror, with no reflection at its front, absorbs 4.4. With only the radiative loss of a perfect absorber with that gap, a film's efficiency would be 9.4%.", "The order of its spins splits polarisations that the given structure makes alike, so the spread of the onsets is unsure, and the birefringence may owe something to that order.", "The remaining notes are on the crystal's structure and ground state.", "Without a U, the gap in r²SCAN of a compound with moments on an open d shell can be several times too narrow."]}, "run_times": {"this_property": ["HSE06 single point with band energies (20 atoms, 18 k-points, bands at 8 k-points, spin-polarised): 1.9 min on 16 vCPUs (AMD EPYC).", "r²SCAN single point with independent-particle optics (20 atoms, 108 k-points, 189 bands, k·p interpolation between the k-points, spin-polarised): 3.3 min on 16 vCPUs (AMD EPYC).", "r²SCAN single point with independent-particle optics (20 atoms, 108 k-points, 1 k-point for the optics, 53 empty bands, spin-polarised): 2.2 min on 16 vCPUs (AMD EPYC).", "Together these used 2.0 vCPU-hours."]}}